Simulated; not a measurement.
{"formula": "Y4BS3", "space_group": "Cmmm", "property": "optical response and colour of a metal", "method": {"name": "r²SCAN", "program": "dft", "known_error": "In our tests on 21 metals, its reflectance near 633 nm missed the measured one by 4 percentage points in the median, but by 19 to 28 in copper, TiN and AuAl₂, and in an earlier test by 38 in VN."}, "notes": ["The spectrum is that of independent particles, without local fields or spin–orbit coupling. The free electrons' damping isn't calculated, but taken as 0.1 eV. The transitions between bands are smeared by 0.1 eV, and their lifetimes, which would smooth peaks and dips, are left out.", "A reflectance is a flat surface's at normal incidence, and the colour is that of its mirror reflection in daylight. They and ε are means over polarisations. The film is free-standing and has that mean ε, and the sunlight is AM1.5G. The sphere is far smaller than the wavelength, and a value for a range is a mean over photon energy.", "The lowest plasmon is taken as the first energy at which ε₁ rises through zero with an ε₂ under 2, or under 5 if that zero is sharp. The strongest peak of energy loss can lie far higher. Over 8 eV ε₁ often grazes zero, so the plasmon can be many eV wide, and another zero could have counted. Its energy hasn't been tested against measurement."], "structure": {"cell": {"a": 7.858, "b": 11.021, "c": 3.874}, "sites": [["Y", "4g", 0.2722, 0, 0], ["Y", "4j", 0, 0.2655, 0.5], ["B", "2c", 0.5, 0, 0.5], ["S", "2d", 0, 0, 0.5], ["S", "4e", 0.25, 0.25, 0]], "relaxed_in": "r²SCAN", "starting_structure": "a calculated one from the Alexandria database"}, "values": {"unscreened_plasma_energy_of_free_electrons_eV": 3.63, "least_unscreened_plasma_energy_over_polarisations_eV": 3.55, "polarisation_of_plasmon_and_onset": "none, as they are those of the mean ε", "lowest_plasmon_eV": 17.24, "interband_onset_eV": null, "reflectance_percent": {"450 nm": 20, "550 nm": 27, "633 nm": 37, "650 nm": 38}, "permittivity_at_633_nm": {"ε1": 0.09, "ε2": 7.5}, "interband_ε2": {"0.5 eV": 5.8, "0.75 eV": 7.4, "1 eV": 11, "1.25 eV": 13, "1.5 eV": 10, "2 eV": 7.0, "3 eV": 4.3, "5 eV": 5.4}, "colour_CIELAB": {"L*": 61, "a*": 8, "b*": 14, "C*": 16}, "sunlight_absorbed_by_an_opaque_piece_percent": 61, "daylight_through_a_10_nm_film_percent": 59, "width_of_hyperbolic_range_eV": 0.0, "absorption_of_a_small_sphere_in_water_um2_per_um3": {"400 to 700 nm": 22, "700 to 1350 nm": 11}, "mean_interband_ε2_from_800_to_2500_nm": 9.8}, "ground_state": {"method": "r²SCAN", "program": "dft", "energy_above_hull_meV_per_atom": 9, "magnetic_order": "none"}, "notes_on_the_results": {"notes": ["The free electrons' plasma energy is 3.63 eV (3.6 along a, 3.6 along b and 3.7 along c). The mean ε₁ first rises through zero at 0.92 eV, but with an ε₂ of 11 that is too damped to count as a plasmon. The lowest zero that is sharp, or has little loss, is the plasmon at 17.24 eV.", "Up to 8 eV, the mean ε₂ of the transitions between bands has local peaks of 13 at 1.2 eV and 7.5 at 6.2 eV. It is already over 1 at 0.3 eV, the lowest energy that is looked at, so no onset is given. A clear window, in which it stays under 1 just above the plasmon, is looked for only where the plasmon lies under 5 eV.", "At 633 nm, by axis, ε is 0.96 + 8.7i along a, −0.71 + 7.5i along b and 0.03 + 6.1i along c. Depending on the polarisation, it reflects 38% along a, 40% along b and 34% along c, a contrast of 6 points.", "Between 0.5 and 5 eV, a small sphere of it in water absorbs with its most prominent peak at 2.18 eV, where its cross-section for each volume is 28 μm² per μm³ and ε is 0.09 + 5.0i for the polarisation that absorbs most. The sphere's plasmon needs ε₁ near −3.5 and a small ε₂.", "From 0.79 eV to 2.16 eV, ε₁ is negative for one polarisation and positive for another, and that is the widest of several such stretches. But to count as hyperbolic it has to be larger in size than ε₂ in both, and no such range is 0.05 eV wide. Within that stretch it comes nearest at 0.88 eV, where ε is −3.7 + 8.2i along a, 4.8 + 10i along b and −4.8 + 13i along c."]}, "run_times": {"this_property": ["r²SCAN single point with independent-particle optics (8 atoms, 336 k-points, 69 empty bands): 24 min on 4 vCPUs (AMD EPYC)."]}}